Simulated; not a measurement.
{"formula": "BaTb2NiO5", "space_group": "Immm", "property": "lattice thermal conductivity", "of": {"temperature_K": 600}, "method": {"name": "the phonons' Boltzmann equation with three-phonon, four-phonon and isotope scattering but none by spins, and wave-like tunnelling between branches, on forces from r²SCAN+U", "program": "Our DFT code, phono3py 4.13 and FourPhonon 1.3, with our own scripts for the force constants", "known_error": "In our tests near 300 K, some in PBEsol, crystals that were too anharmonic for this method or had imaginary modes came out at 0.3 to 4 times the measured value."}, "notes": ["The crystal is taken as perfectly ordered, and any mixing of its elements on one kind of site, as in a solid solution, would usually lower the conductivity, and greatly if their masses differ widely.", "Wavevectors q are in the reciprocal axes of the conventional cell.", "Our tests of these vibrations against measurement had no crystal with a partly filled 4f shell in the core.", "The remaining notes are on the crystal's structure and ground state.", "Tb is calculated as trivalent, with its 4f electrons held in the core, so their moment and levels are left out. Its PAW file is pslibrary's, regenerated with an added f projector that was set by agreement with VASP.", "Tb's filled 4f level can really lie above the anions' bands, and narrow the gap greatly.", "In our tests on oxides of divalent Mn or Ni, the gap in r²SCAN with a U was mostly too narrow, by up to 1.8 eV.", "r²SCAN+U can choose the wrong magnetic order, or give one to a crystal that really has none."], "caution": "Some of these results are doubtful; see the notes after them.", "values": {"conductivity_W_per_m_K": null}, "structure": {"cell": {"a": 3.775, "b": 5.781, "c": 11.396}, "sites": [["Ba", "2a", 0, 0, 0], ["Tb", "4j", 0.5, 0, 0.2971], ["Ni", "2c", 0.5, 0.5, 0], ["O", "2d", 0.5, 0, 0.5], ["O", "8l", 0, 0.2401, 0.3512]], "relaxed_in": "r²SCAN+U (U = 2.4 eV on Ni)", "starting_structure": "a calculated one from the Materials Project"}, "ground_state": {"method": "r²SCAN+U", "program": "our DFT code", "energy_above_hull_meV_per_atom": 3, "magnetic_order_without_4f_moments": "antiferromagnetic"}, "notes_on_the_results": {"notes": ["The conductivity isn't settled, since at 600 K the calculated widths of its phonons are on average 10.6% of their frequencies, and we trust this perturbation theory only up to 8%. The fitted force constants give no imaginary phonon.", "The solution itself came to 1.85 W/(m K), as a mean over directions. That and the figures below may be far off, and count as no values. In our tests, crystals that were too anharmonic mostly came out at 0.4 to 0.9 times their measured conductivities, but CuI at 4 times. The force constants were fitted to the forces in 66 randomly displaced supercells, with Born charges found by perturbation theory in our DFT code with PBEsol+U, on the crystal as relaxed in that, with a U of 6.2 eV on Ni.", "By direction, the solution came to 2.15 W/(m K) along a, 1.83 along b and 1.56 along c.", "The forces are those of the antiferromagnetic state that was calculated, at 0 K. Its spins then have less symmetry than the crystal, so the fit averages the force constants over their domains, and misses the harmonic forces by 0.5%. Heat that the spins carry is left out, and so is their scattering of phonons. That scattering would lower the lattice's part, above all where the spins are disordered. In our test at 300 K, MnF₂, MnO and MnTe, and NiO and Fe₂O₃ with a U, came out at 0.7 to 1.4 times their measured conductivities, but Cr₂O₃ at 3.4 times.", "The heat capacity is 2.86 MJ/(m³ K). In displacements as large as classical thermal motion's, the cubic forces are 21% of the harmonic ones. The strongest bonds set that figure, which says little of a loosely held atom. Over all the modes, most of which carry little heat, the phonons' widths are on average 10.6% of their frequencies. Four-phonon collisions make 21% of the scattering of those that carry the heat.", "Half of the heat is carried by phonons below 67 cm⁻¹, and nine tenths below 302, in a spectrum that reaches 789 and whose widest gap runs from 603 to 747. Half is carried by free paths of over 3.8 nm, in modes that hold 1.6% of the heat capacity. Half is carried by phonons that are faster than 2.6 km/s, and half by those that live longer than 1.6 ps. These medians follow whichever modes still carry the heat, so more scattering can raise them.", "By frequency, in steps of 50 cm⁻¹ from zero, the shares of the heat are 38, 28, 10, 5, 4, 5, 3, 2 and 1%, with 4% above 450. By branch, counted from the lowest at each wavevector, the first 6 carry 21, 20, 17, 8, 2 and 3%, and the other 21 together 30%.", "These are the 8 modes with the largest shares of the heat on this mesh of 1,170 wavevectors, each with its number of equivalent wavevectors, its frequency, speed and lifetime, and their joint share: branch 3 at q = (0, 0, 1/5), ×2, 33 cm⁻¹, 5.5 km/s, 12 ps, 2.8%; branch 3 at q = (0, 1/9, 0), ×2, 37 cm⁻¹, 5.7 km/s, 8.2 ps, 2.2%; branch 3 at q = (1/13, 0, 0), ×2, 40 cm⁻¹, 5.6 km/s, 7.8 ps, 2.2%; branch 3 at q = (0, 1/9, 1/5), ×4, 46 cm⁻¹, 5.2 km/s, 5.4 ps, 2.0%; branch 2 at q = (1/13, 0, 0), ×2, 23 cm⁻¹, 3.4 km/s, 18 ps, 1.8%; branch 2 at q = (0, 0, 1/5), ×2, 20 cm⁻¹, 3.1 km/s, 22 ps, 1.6%; branch 1 at q = (0, 1/9, 0), ×2, 15 cm⁻¹, 2.3 km/s, 33 ps, 1.4%; branch 1 at q = (1/13, 1/9, 0), ×4, 29 cm⁻¹, 3.1 km/s, 10 ps, 1.4%. The modes nearest Γ also stand for the longer waves that the mesh misses, so their shares, and those of the lowest frequencies, depend on the mesh. The four-phonon rates are sampled at random, so the lifetime and share of a mode that is scattered mostly that way can be far off.", "It would be 22% higher without four-phonon scattering, the same with one isotope of each element, and 1% lower by relaxation times, which treat every collision as resisting the flow. Tunnelling between modes gives 31% of it, or 0.57 W/(m K), which is left out of the shares of the heat above. Our own correction for the longest sound waves, which phono3py's mesh samples poorly, gives 8% of the conductivity. In grains of 100 nm, whose walls scatter every phonon, it is 1.69 W/(m K), or 91% as much. That includes 0.57 W/(m K) of tunnelling, which was calculated again with the walls' scattering added to the modes' widths. Of the heat in those grains, tunnelling aside, half is carried below 75 cm⁻¹ and nine tenths below 319, and the lowest three branches carry 53%. With tunnelling, the conductivity within such a grain is 1.98 W/(m K) along a, 1.69 along b and 1.40 along c. Tunnelling isn't calculated again for the mean values without four-phonon scattering and with one isotope of each element, but is held at 0.57 W/(m K).", "By the fitted force constants, the lowest optical mode at Γ is 46 cm⁻¹, moving the atoms mostly along a, with 77% of its kinetic energy on Ba and 18% on Tb; and the lowest mode of the waves that double the cell, at the zone-boundary point q = (0, 0, 1), is 38 cm⁻¹, moving the atoms mostly along a, with 98% of its kinetic energy on Ba. Under 40 cm⁻¹ the fit can be off by tens of cm⁻¹, and can hide a weak instability. A mode can be low because its atoms are heavy, so these shares needn't show which atom is held most loosely.", "At 600 K its phonons are strongly damped. Heat then also shifts their frequencies, which is left out, and can change the value by a third or more. The 4f levels of Tb, which scatter phonons and hold heat in a real crystal, are left out.", "A separate calculation of its harmonic spectrum, by frozen waves, found no imaginary mode at its own wavevectors."]}, "run_times": {"this_property": ["Drawing of randomly displaced supercells: 1 s on 4 vCPUs (AMD EPYC).", "Our DFT code, r²SCAN+U single point, 70 runs (spin-polarised): from 11 s (54 atoms, 4 k-points) to 56 s (90 atoms, 2×2×2 k-mesh) on 16 vCPUs (AMD EPYC), summing to 34 min.", "Our DFT code, PBEsol+U single point (18 atoms, 36 k-points, spin-polarised): 23 s on 4 vCPUs (AMD EPYC).", "Our DFT code, PBEsol+U single point (18 atoms, 200 k-points, spin-polarised): 20 s on 16 vCPUs (AMD EPYC).", "Our DFT code, PBEsol+U relaxation (18 atoms, 36 k-points, spin-polarised, 6 steps): 33 s on 16 vCPUs (AMD EPYC).", "Our DFT code, PBEsol+U single point with band energies, 3 runs (18 atoms, 200 k-points, spin-polarised): from 23 s (bands at 54 k-points) to 28 s (bands at 107 k-points) on 16 vCPUs (AMD EPYC), summing to 77 s.", "Our DFT code, PBEsol+U DFPT permittivity and Born charges with their ground state (18 atoms, 72 k-points, 288-point k-mesh for the field's response in a reduced basis, spin-polarised): 4.8 min on 16 vCPUs (AMD EPYC).", "phono3py and FourPhonon, phonon Boltzmann transport with three-phonon scattering and randomly sampled four-phonon processes, after a fit of force constants to given forces (9 atoms, 1,170 three-phonon q-points): 6.0 min on 16 vCPUs (AMD EPYC).", "Together these used 12 vCPU-hours."]}}